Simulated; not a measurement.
{"formula": "BaPtGe3", "space_group": "I4mm", "property": "plasma frequency and Fermi velocity", "method": {"name": "r²SCAN", "program": "The DFT code and BoltzTraP2 26.3.1", "known_error": "In our tests on 28 metals, its plasma frequencies missed the measured ones by 13% in the median and were mostly too high, most of all in the magnets Fe and FeSn, at 1.7 and 2.6 times the measured."}, "notes": ["BoltzTraP2 interpolated the bands from 452 irreducible k-points. The sums over the Fermi surface are at 300 K, without spin–orbit coupling. The plasma frequency is Drude's, unscreened. All electrons are taken to have one mean free path λ, which isn't calculated. Correlations that make electrons heavier are left out."], "values": {"plasma_frequency_eV": 4.63, "rms_fermi_velocity_1e5_m_per_s": 7.8, "resistivity_times_mean_free_path_1e-16_ohm_m2": 18.7, "lowest_plasma_frequency_eV": 4.01, "highest_plasma_frequency_eV": 4.91, "resistivity_times_mean_free_path_along_best_axis_1e-16_ohm_m2": 17.4, "resistivity_times_mean_free_path_along_worst_axis_1e-16_ohm_m2": 21.9}, "structure": {"cell": {"a": 4.588, "c": 10.291}, "sites": [["Ba", "2a", 0, 0, 0], ["Pt", "2a", 0, 0, 0.3507], ["Ge", "2a", 0, 0, 0.5993], ["Ge", "4b", 0, 0.5, 0.2453]], "relaxed_in": "r²SCAN", "starting_structure": "a measured one from the Crystallography Open Database"}, "ground_state": {"method": "r²SCAN", "program": "dft", "energy_above_hull_meV_per_atom": 0, "magnetic_order": "none"}, "notes_on_the_results": {"notes": ["The plasma frequency is 4.91 eV in the ab plane and 4.01 along c, with a root mean square of 4.63.", "The resistivity times λ is 17.4 × 10⁻¹⁶ Ω m² in the ab plane and 21.9 along c, with a harmonic mean of 18.7."]}, "run_times": {"this_property": ["r²SCAN single point with band energies, 4 runs (5 atoms, 400 k-points): from 11 s (bands at 84 k-points) to 24 s (bands at 320 k-points) on 4 vCPUs (AMD EPYC), summing to 74 s.", "r²SCAN single point with band energies (5 atoms, 400 k-points, bands at 452 k-points): 9 s on 16 vCPUs (AMD EPYC).", "BoltzTraP2, band interpolation and Boltzmann transport, 3 runs (5 atoms, 3 bands): from 7 s (84 irreducible k-points) to 9 s (452 irreducible k-points) on 4 vCPUs (AMD EPYC), summing to 23 s.", "Together these used 8.9 vCPU-minutes."]}}